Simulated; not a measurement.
{"formula": "Pb4Pt2Sb2O13", "space_group": "Imm2", "property": "refractive index and optical absorption", "method": {"name": "r²SCAN by independent particles, moved to HSE06's gap, without excitons, local fields, phonons or spin–orbit coupling", "program": "dft", "known_error": "In our tests on 54 crystals with direct gaps over 1.2 eV, it missed the refractive index measured below the gap by 3% on average, while Abbe numbers were about a quarter too high, and absorption near the edge was often only half the measured."}, "notes": ["The onsets share the error of HSE06's gap. We have no test on such crystals, and in our tests on nine compounds of Pd, Pt or Ir without moments, none an oxide, fluoride or chloride, HSE06 missed the measured gap by 0.3 eV on average, either way.", "The remaining notes are on the crystal's structure and ground state.", "With spin–orbit coupling a gap in r²SCAN is usually too narrow, so it needn't be nearer the real one than the gap without."], "caution": "Some of these results are doubtful; see the notes after them.", "values": {"refractive_index_at_long_wavelengths": 2.49, "electronic_permittivity": 6.22, "refractive_index_at_589_nm": 2.71, "refractive_index_at_589_nm_by_polarisation": {"along a": 2.77, "along b": 2.65, "along c": 2.7}, "birefringence_at_long_wavelengths": 0.057, "birefringence_at_589_nm": 0.12, "abbe_number": null, "onset_of_direct_absorption_at_1_per_μm_eV": 2.22, "onset_above_band_gap_eV": 0.89, "onset_of_direct_absorption_at_10_per_μm_eV": 2.86, "direct_absorption_at_589_nm_per_μm": 0.5, "efficiency_of_an_ideal_solar_cell_0.5_μm_thick_by_direct_absorption_percent": 14.2}, "structure": {"cell": {"a": 7.415, "b": 7.461, "c": 10.4}, "sites": [["Pb", "4c", 0.2531, 0, 0], ["Pb", "4d", 0, 0.254, 0.257], ["Pt", "4c", 0.2517, 0, 0.5009], ["Sb", "4d", 0, 0.2505, 0.7508], ["O", "2a", 0, 0, 0.1266], ["O", "2a", 0, 0, 0.4198], ["O", "2a", 0, 0, 0.8216], ["O", "2b", 0, 0.5, 0.0798], ["O", "2b", 0, 0.5, 0.6822], ["O", "8e", 0.1947, 0.3013, 0.8765], ["O", "8e", 0.1988, 0.2021, 0.6265]], "relaxed_in": "r²SCAN", "starting_structure": "a guess, made by putting other elements into another crystal's structure, and relaxing or resizing it with learned potentials"}, "ground_state": {"method": "r²SCAN", "program": "dft", "energy_above_hull_meV_per_atom": 0, "magnetic_order": "none"}, "notes_on_the_results": {"notes": ["Every transition is moved up by 0.83 eV, which makes the least direct gap 1.34 eV, as in HSE06. That is also its band gap.", "The transition across r²SCAN's least direct gap, at Γ, is weak: its Kane energy 2|p|²/m is 0.04 eV, as a mean over polarisations (0.00 along a, 0.13 along b and 0.00 along c). The first transition at that point whose mean Kane energy is 1 eV or more lies 2.57 eV higher.", "Direct absorption that is under 1 per μm, but can still matter in a thick piece, begins at the least direct gap of 1.34 eV.", "Some polarisation reaches 1 per μm at 2.09 eV, and at 2.27 eV all of them do, a spread of 0.18 eV. By axis, it is first reached at 2.26 eV along a, 2.09 eV along b and 2.27 eV along c.", "Up to 8 eV, the mean ε₂, smoothed by 0.1 eV, has peaks of 8.0 at 5.6 eV and 6.9 at 7.3 eV.", "Light of 589 nm lies above the direct gap, so the index there is the real part of a complex one, which we haven't tested and which can change fast with the wavelength. The mean index rises by 0.2300 from 656 to 486 nm, for an Abbe number of 7.4, which doesn't count, since the crystal absorbs at or near those wavelengths.", "Sunlight (AM1.5G) offers 35.1 mA/cm² above the band gap of 1.34 eV, of which a film 500 nm thick on a mirror, with no reflection at its front, absorbs 15.1. With only the radiative loss of a perfect absorber with that gap, a film's efficiency would be 14.2%. That is as uncertain as the absorption near the edge.", "The shift exceeds the gap that it corrects, so the strength of the absorption near the edge is uncertain. If p, d or f levels of Pb, Pt and Sb form a band edge, spin–orbit coupling mixes them, which can brighten a weak or forbidden transition, though not one that parity forbids, and can shrink the spread between polarisations.", "Spin–orbit coupling, which is left out, narrows the least direct gap by 0.14 eV, and may move the onsets by as much.", "The remaining notes are on the crystal's structure and ground state.", "In our tests on compounds of Rh, Ir, Pd, Pt or Au with oxygen or a halogen, so narrow a gap in r²SCAN was typically 45 to 65% narrower than HSE06's, which may itself be too wide."]}, "run_times": {"this_property": ["HSE06 single point with band energies (21 atoms, 4×4×4 k-mesh, bands at 1 k-point): 76 s on 16 vCPUs (Intel Xeon).", "r²SCAN single point with independent-particle optics (21 atoms, 5×5×5 k-mesh, 173 bands, k·p interpolation between the k-points): 2.3 min on 4 vCPUs (Intel Xeon).", "r²SCAN single point with independent-particle optics (21 atoms, 5×5×5 k-mesh, 1 k-point for the optics, 38 empty bands): 65 s on 4 vCPUs (Intel Xeon).", "Together these used 34 vCPU-minutes."]}}